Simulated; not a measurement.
{"property": "capture of carriers at a defect's level", "host": "diamond", "formula": "C", "space_group": "Fd-3m", "defect": "Ge on a site of C next to S on a site of C", "symbol": "Ge_C–S_C", "level": "(0/-1)", "series": ["Capture at the levels of Ge_C–S_C in diamond", "Capture at the (0/-1) level of Ge_C in diamond, alone and with a neighbouring defect", "Capture at the (0/-1) level of S_C in diamond, alone and with a neighbouring defect"], "method": "Every value is calculated by DFT, and not measured, in our plane-wave PAW DFT code. Each is under its method's name: the screened hybrid HSE06; DD-r²SCAN, which is r²SCAN with a share of 1/ε∞ = 0.173 of unscreened exact exchange; the middle-range hybrid HISS; or plain r²SCAN, whose gap is too narrow. The cell has 216 sites, on r²SCAN's lattice, with a shifted 2×2×2 k-mesh and smooth cutoffs centred on 390 eV (HSE06, DD-r²SCAN, HISS and r²SCAN). Each charge's start came from a search of many sites, shapes and spins in r²SCAN and HSE06, on an earlier build. HSE06 relaxed those starts. To find two states that a downhill path joins, one charge's structure is then given the other charge and relaxed. Each method relaxed both states at those spins, and followed each along the line through the minima, with closed shells kept unpolarised. Lower electronic states were searched for at both minima's structures, and not at the other points. The points take a looser SCF tolerance than the default, which moved a test's energy by under 0.2 meV. Where the carrier leaves its orbital on the defect, the difference of the two curves is extended as a straight line. Levels have Kumagai and Oba's correction (Phys. Rev. B 89, 195205), and count from that method's own band edges. Cross-sections follow Alkauskas, Yan and Van de Walle (Phys. Rev. B 90, 075202), on each method's anharmonic curves. All take HSE06's electron–phonon coupling with the bands within 26 meV of the edge, uncorrected for the cell's charge, and a point charge's Sommerfeld factor at HSE06's harmonic mean mass. That analysis is by our own code. There is no spin–orbit coupling, dispersion term, vibrational entropy or narrowing of the gap by vibrations.", "lab_check": {"result": "This kind missed most of the marks that were set before it was compared with measurements. Only its levels passed. The figures are HSE06's, mostly for Si, Ge and GaN, and no gate oxide or silicon nitride was checked.", "levels": "Passed in HSE06 and DD-r²SCAN, and missed in the other two. 55 of 57 were found, and missed by 0.13 eV on average (10% of the gap), and by up to 0.67. DD-r²SCAN's missed by 0.13, HISS's by 0.18 and r²SCAN's by 0.28. Differences within a host missed by 0.14 eV, which is 90% of their mean size, though those over 0.2 eV had the right sign in 93% of pairs. The only three in oxides (Ga₂O₃ and ZnO) were all about 0.4 eV too shallow (34 to 71% of their depth). HSE06's gaps of GaN and AlN are 8% too narrow, and the other hybrids' 5 to 16% too wide. Oxides' gaps may be further off.", "relaxation_energies": "Missed. 20 were too large by 0.17 eV on average (53% of the measured mean), as an offset and not a factor, and the other hybrids' were larger still. In GaN about 0.07 eV of that comes from how the measured ones are defined. Changes within a host were good to 28%, and those over 0.1 eV had the right sign in 96% of pairs. Ten phonon energies were 37% too low, largely as they leave out the ions beyond the cell.", "light": "Missed. All 16 energies were too low, by 0.45 eV on average (17%; DD-r²SCAN's missed by 12% and HISS's by 11%) and by up to 1.3 in ZnO, though changes over 0.2 eV within a host all had the right sign. Ten widths in GaN were within 11% on average, but their order was unreliable.", "cross_sections": "Missed badly. 30 of 44 got a value. The 16 that release under three times their relaxation energy were off by a median factor of 10, and by up to 10⁵. The other 14 were off by a median factor of about 6,000, and by up to 10¹⁰ or more, nearly all too low, as were all 7 at attractive centres.", "barriers": "Missed. The cross-sections' own had a value for only 11, which missed by 0.02 eV on average, or as much as their size. Of the 16 classical barriers on the curves, 8 were under 0.1 eV, and the rest were 0.12 to 2.3 eV. So a high barrier or a small cross-section here doesn't show that the real capture is slow."}, "known_error": "A random sample, of 69 levels of 25 defects, was repeated in HSE06 in a cell about twice as large, at one k-point. In gaps over 2 eV the levels moved by 0.3% of the gap on average, the relaxation energies by 1.5% of their mean and the barriers by 5% of theirs. In narrower gaps those were 1.3%, 7% and 27%, the last mostly in a few cases. Cross-sections typically moved under twofold, but at worst by over 10⁵ (in Ge). By the later, fuller set of those repeats, about one in nine distances between the minima, and one in seven Huang–Rhys factors, moved by 10% or more. Searching 26 crossings in all coordinates changed their barriers by about 20% of their mean, and lowered 5 by over 0.1 eV. In a small cell, VASP's HSE06 repeated 172 sums of the two relaxation energies to 0.3% of their mean in the wider gaps, and to 0.5% in the narrower. In one more it ended in another electronic state, and was 55% higher. A barrier that rests on an extended curve is rough. Searching 61 defects again, with three times the random moves, found a lower state at 7 of their 183 stable charges (4%).", "definitions": "Q is the mass-weighted distance along the straight line from the higher charge's minimum (x = 0) to the lower's (x = 1). A charge's relaxation energy is its energy at the other's structure above its own minimum. Its phonon energy is from the cell's curvature along Q about that minimum, and its Huang–Rhys factor counts the phonons in its relaxation. A barrier on the curves is the least classical energy at which the two states meet, with the carrier at its band's edge. Tunnelling or a crossing off the line can make a real activation energy far lower, and a repulsive centre's field adds to it. Marcus's is (released − λ)²/4λ, for the mean relaxation energy λ, where the two are within twofold. A capture is inverted if it releases more than the final charge's relaxation energy. Light's energies are vertical ones, between the level and that band's edge. They're given where they lie in the gap and both charges keep the carrier on the defect, and don't show that it glows. A width is at half height, for a Gaussian. It takes one vibration along the line for all those in the cell, and so is narrower than they would give wherever soft and stiff ones both take part. A cross-section is for direct capture by many phonons alone, into one final structure, and is the coefficient over √(3kT/m), with the density-of-states mass. It leaves out capture through excited or hydrogen-like states, other vibrations, Auger capture and light, so a real one can be far larger. The carrier is taken to be in its band, though many oxides trap holes by themselves. A host's atom between the sites, with an empty site beside it, has sometimes just swung aside by about 1 Å, with its bonds whole. A small v is a vacancy.", "notes_with_values_in_HSE06_unless_they_name_another_method": ["Some of these results are doubtful; see the notes after them."], "band_gap_eV": {"HSE06": 5.29, "DD-r²SCAN": 5.59, "HISS": 6.02, "r²SCAN": 4.36}, "level_above_valence_band_eV": {"HSE06": 5.02, "DD-r²SCAN": 5.1, "HISS": 5.56, "r²SCAN": 4.32}, "distance_between_the_minima_u½Å": {"HSE06": 1.25, "DD-r²SCAN": 1.27, "HISS": 1.33, "r²SCAN": 1.15}, "longest_move_of_an_atom_Å": {"HSE06": 0.16, "DD-r²SCAN": 0.17, "HISS": 0.17, "r²SCAN": 0.16}, "states": [{"charge": 0, "net_spin_μB": 0, "structure_in_HSE06": "One S lies 0.43 Å from a 4-fold site of C, with 3 C at 1.72 to 1.75 Å and 1 Ge at 1.99 Å. One Ge lies on a 4-fold site of C, with 3 C at 1.75 to 1.77 Å and 1 S at 1.99 Å. Those two atoms are 1.99 Å apart.", "relaxation_energy_eV": {"HSE06": 0.79, "DD-r²SCAN": 0.85, "HISS": 0.97, "r²SCAN": 0.66}, "phonon_energy_meV": {"HSE06": 74, "DD-r²SCAN": 76, "HISS": 79, "r²SCAN": 74}, "Huang_Rhys_factor": {"HSE06": 11.0, "DD-r²SCAN": 11.0, "HISS": 12.0, "r²SCAN": 9.0}}, {"charge": -1, "net_spin_μB": 1, "structure_in_HSE06": "One S lies 0.53 Å from a 4-fold site of C, with 5 C at 1.71 to 2.20 Å and 1 Ge at 1.98 Å. One Ge lies on a 4-fold site of C, with 3 C at 1.77 to 1.78 Å and 1 S at 1.98 Å. Those two atoms are 1.98 Å apart.", "relaxation_is_a_rough_one_from_an_extended_curve_in": "r²SCAN", "relaxation_energy_eV": {"HSE06": 0.46, "DD-r²SCAN": 0.5, "HISS": 0.6, "r²SCAN": 0.38}, "phonon_energy_meV": {"HSE06": 54, "DD-r²SCAN": 55, "HISS": 57, "r²SCAN": 52}, "Huang_Rhys_factor": {"HSE06": 8.5, "DD-r²SCAN": 9.0, "HISS": 11.0, "r²SCAN": 7.3}}], "electron_capture": {"reaction": "Ge_C–S_C(0) + e⁻ → Ge_C–S_C(-1)", "centre": "neutral", "energy_released_eV": {"HSE06": 0.28, "DD-r²SCAN": 0.49, "HISS": 0.46, "r²SCAN": 0.04}, "barrier_on_the_curves_eV": {"HSE06": 0.04, "DD-r²SCAN": 0.0, "HISS": 0.02}, "Marcus's_barrier_eV": {"HSE06": 0.05, "DD-r²SCAN": 0.01, "HISS": 0.03, "r²SCAN": 0.11}, "absorbed_light_that_frees_the_carrier_eV": {"HSE06": 1.07, "DD-r²SCAN": 1.34, "HISS": 1.44, "r²SCAN": 0.7}, "direct_multiphonon_cross_section_at_300_K_cm²": {"HSE06": 6.5e-15, "DD-r²SCAN": 2.6e-14, "HISS": 1.4e-14, "r²SCAN": 2.5e-16}, "its_range_among_the_hybrids_in_decades": 0.6, "in_HSE06": {"coupling_eV_per_u½Å": 0.09, "coupling_taken_at": "Ge_C–S_C(-1)", "Sommerfeld_factor_at_300_K": 1.0, "coefficient_at_300_K_cm³_per_s": 1.1e-07, "cross_section_cm²": {"150 K": 9e-15, "450 K": 5.5e-15}, "its_activation_energy_near_300_K_eV": -0.01}}, "hole_capture": {"reaction": "Ge_C–S_C(-1) + h⁺ → Ge_C–S_C(0)", "centre": "attractive", "energy_released_eV": {"HSE06": 5.02, "DD-r²SCAN": 5.1, "HISS": 5.56, "r²SCAN": 4.32}, "barrier_rests_on_an_extended_curve_in": "HSE06, DD-r²SCAN, HISS and r²SCAN", "barrier_on_the_curves_eV": {"HSE06": "over 2.5", "DD-r²SCAN": "over 2.5", "HISS": "over 2.5", "r²SCAN": "over 2.5"}, "Marcus's_barrier_eV": {"HSE06": "over 2.5", "DD-r²SCAN": "over 2.5", "HISS": "over 2.5", "r²SCAN": "over 2.5"}, "emitted_light_eV": {"HSE06": 4.23, "DD-r²SCAN": 4.25, "HISS": 4.58, "r²SCAN": 3.66}, "its_width_at_0_K_eV": {"HSE06": 0.51, "DD-r²SCAN": 0.53, "HISS": 0.58, "r²SCAN": 0.46}, "doubts_on_the_cross_section": "In HSE06 the capture releases over three times its relaxation energy, where one vibration gives far too little, and other routes usually take over. An attractive centre often captures much faster through its hydrogen-like states.", "direct_multiphonon_cross_section_at_300_K_cm²": {"HSE06": "under 1e-24", "DD-r²SCAN": "under 1e-24", "HISS": "under 1e-24", "r²SCAN": "under 1e-24"}, "in_HSE06": {"coupling_eV_per_u½Å": 0.037, "coupling_taken_at": "Ge_C–S_C(0)", "Sommerfeld_factor_at_300_K": 16.0}}, "agreement_between_methods": {"the_level_lies": {"in the gap's upper half": "HSE06, DD-r²SCAN, HISS and r²SCAN"}, "the_lower_barrier_on_the_curves_is": {"the electron's": "HSE06, DD-r²SCAN, HISS and r²SCAN"}, "the_electron's_capture_is": {"not inverted": "HSE06, DD-r²SCAN, HISS and r²SCAN"}, "the_hole's_capture_is": {"inverted": "HSE06, DD-r²SCAN, HISS and r²SCAN"}, "range_of_λ_among_the_hybrids_as_percent_of_its_mean": 23}, "atoms_in_HSE06": {"orbital_that_takes_the_carrier": "By Löwdin's projections at x = 0.5 and one k-point, which can make like atoms differ, it has 29% on C3 (mostly p) and 28% on S1 (mostly p), and 9% on the half of the atoms that is furthest from the defect.", "bonds_and_near_distances_that_change_most_Å_from_0_to_-1": ["C3–S1 1.747 → 1.997", "C3–C11 1.554 → 1.496", "C3–C10 1.554 → 1.496", "C8–S1 2.258 → 2.204", "C7–S1 2.258 → 2.204", "C1–C9 1.554 → 1.526"], "columns": "atom | place at x = 0, in Å from the defect's middle | move to x = 1, in Å | moments at x = 0 and 1, in μB", "nearest_atoms": ["S1 | -0.54 0.54 -0.65 | 0.01 -0.01 -0.11 | 0.00 0.26", "Ge1 | 0.54 -0.54 0.65 | -0.05 0.05 -0.04 | 0.00 0.02", "C1 | 0.72 1.56 -1.21 | 0.03 -0.01 -0.05 | 0.00 0.02", "C2 | -1.56 -0.72 -1.21 | 0.01 -0.03 -0.05 | 0.00 0.02", "C3 | -1.36 1.36 0.65 | -0.06 0.06 0.14 | 0.00 0.28", "C4 | 1.53 -1.53 -0.41 | -0.01 0.01 0.01 | 0.00 0.00", "C5 | -0.56 -1.52 1.64 | 0.00 0.01 0.00 | 0.00 0.00", "C6 | 1.52 0.56 1.64 | -0.01 0.00 0.00 | 0.00 0.00", "C7 | -2.27 0.33 -2.08 | 0.00 -0.02 -0.01 | 0.00 0.01", "C8 | -0.33 2.27 -2.08 | 0.02 0.00 -0.01 | 0.00 0.01", "C9 | 1.44 0.46 -2.05 | 0.02 0.00 -0.03 | 0.00 0.02", "C10 | -0.38 2.20 1.52 | -0.02 0.01 0.04 | 0.00 0.02", "C11 | -2.20 0.38 1.52 | -0.01 0.02 0.04 | 0.00 0.02"]}, "curves_in_HSE06": {"columns": "x | Q in u½Å | the cell's energy in eV above its own minimum, of Ge_C–S_C(0) | of Ge_C–S_C(-1). Brackets mark a point that the curve leaves out, as one charge's electrons are changing their state there or before it, and a dash one that wasn't obtained.", "points": ["-1.31 | -1.64 | 2.644 | –", "-1.02 | -1.27 | 1.438 | –", "-0.71 | -0.88 | 0.635 | (1.370)", "-0.39 | -0.48 | 0.173 | (0.847)", "0.00 | 0.00 | 0.000 | 0.460", "0.25 | 0.31 | 0.060 | 0.274", "0.50 | 0.62 | 0.225 | 0.128", "0.75 | 0.94 | 0.474 | 0.033", "1.00 | 1.25 | 0.789 | 0.000", "1.52 | 1.89 | 1.574 | 0.149", "2.04 | 2.54 | 2.433 | 0.600", "2.58 | 3.22 | (3.471) | 1.397", "3.16 | 3.94 | – | 2.599"]}, "host_crystal": {"primitive_cell_Å": ["0.0000 1.7799 -1.7799", "-1.7799 -1.7799 0.0000", "0.0000 1.7799 1.7799"], "supercell_matrix": [[-3, 0, 3], [-3, 0, -3], [-3, -6, -3]], "nearest_image_Å": 10.7, "means_over_directions_in_r²SCAN": {"optical_permittivity": 5.78, "static_permittivity": 5.78}, "masses_of_one_band_and_valley_in_HSE06": {"electron": {"density_of_states": 0.48, "harmonic_mean": 0.37}, "hole": {"density_of_states": 0.61, "harmonic_mean": 0.33}}}, "notes_on_the_results": {"notes_with_values_in_HSE06_unless_they_name_another_method": ["At the other charge's structure Ge_C–S_C(0) has a lower electronic state than the one whose values are given: by 0.07 eV in DD-r²SCAN (net spin 0 μB) and 0.05 eV in r²SCAN (net spin 0 μB).", "In the search for starts this pair at 0 lay above its separated parts at every Fermi level, so there it isn't bound, and would last only while they can't move."]}, "run_times": ["HSE06 relaxation and search for lower electronic states in our DFT code, 3 runs (216 atoms): 25 to 30 s each on one H100.", "HSE06 in our DFT code: both charges' relaxations, the points of both curves, and the searches for lower electronic states (216 atoms): 221 s on one H100.", "HSE06 relaxation of the perfect supercell, and band edges in the primitive cell, in our DFT code (216 atoms): 9 s on one H200.", "HSE06 electron–phonon couplings with the band edges in our DFT code (216 atoms): 103 s on one H100.", "DD-r²SCAN in our DFT code: both charges' relaxations, the points of both curves, and the searches for lower electronic states (216 atoms): 204 s on one H100.", "DD-r²SCAN relaxation of the perfect supercell, and band edges in the primitive cell, in our DFT code (216 atoms): 15 s on one H200.", "HISS in our DFT code: both charges' relaxations, the points of both curves, and the searches for lower electronic states (216 atoms): 225 s on one H100.", "HISS relaxation of the perfect supercell, and band edges in the primitive cell, in our DFT code (216 atoms): 27 s on one H200.", "r²SCAN in our DFT code: both charges' relaxations, the points of both curves, and the searches for lower electronic states (216 atoms): 1,006 s on 32 vCPUs (Intel Xeon 6975P-C).", "r²SCAN relaxation of the perfect supercell, and band edges in the primitive cell, in our DFT code (216 atoms): 27 s on 32 vCPUs (Intel Xeon)."]}